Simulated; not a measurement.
{"formula": "Ga2TeSe2", "space_group": "Cc", "property": "Seebeck coefficient against doping and temperature", "of": {"carriers": "electrons"}, "method": {"name": "Boltzmann equation at a constant relaxation time, on HSE06's bands with spin–orbit coupling, as our own script fitted them to its levels and r²SCAN's", "program": "The DFT code and BoltzTraP2 26.3.1", "known_error": "In our only tests with gaps over 1 eV in r²SCAN, on three oxides and TiCoSb, whose gaps reach 2.2 eV, it fell short of all 14 measured coefficients, typically by a third."}, "notes": ["BoltzTraP2 interpolated the bands from 312 k-points that symmetry leaves distinct, and misses further points near the edges by about 1 meV.", "Each mass is that of one parabolic band with as many electrons and the same conductivity or Seebeck coefficient.", "The values without an axis are for grains of all orientations side by side. In so low a symmetry the axes are the conductivity's principal ones, which are found anew at each doping and temperature.", "While one sign of carrier conducts, the coefficient depends on how the relaxation time changes with energy, and not on its length. The second set of values has scattering in proportion to the density of states, which in doped crystals missed measurements by more, nearly always falling short, and sometimes had the wrong sign.", "Doping only moves the Fermi level in the static crystal's bands, which is crude at 10²¹ per cm³. Phonon drag and polarons are left out, and whether the crystal can be so doped or so heated isn't calculated.", "The remaining notes are on the crystal's structure and ground state.", "The gap in r²SCAN+rVV10 is typically 20 to 30% too narrow, by our tests."], "caution": "Some of these results are doubtful; see the notes after them.", "structure": {"cell": {"a": 11.899, "b": 7.017, "c": 7.638, "beta": 120.88}, "sites": [["Ga", "4a", 0, 0.0547, 0], ["Ga", "4a", 0.1673, 0.3934, 0.5057], ["Te", "4a", 0.0171, 0.4164, 0.1082], ["Se", "4a", 0.2065, 0.0895, 0.6528], ["Se", "4a", 0.3642, 0.4118, 0.1246]], "relaxed_in": "r²SCAN+rVV10", "starting_structure": "a calculated one from the Open Quantum Materials Database"}, "values": {"net_doping_per_cm3": [1e+18, 1e+19, 1e+20, 1e+21], "seebeck_coefficient_microvolt_per_K": {"300 K": [-347, -192, -77, -59], "600 K": [-510, -321, -174, -102], "900 K": [-623, -428, -255, -134]}, "seebeck_coefficient_with_scattering_by_density_of_states_microvolt_per_K": {"300 K": [-234, -80, -29, 8], "600 K": [-374, -191, -60, 22], "900 K": [-469, -276, -108, 4]}, "seebeck_coefficient_by_axis_microvolt_per_K": {"best conducting": {"300 K": [-350, -191, -72, -55], "600 K": [-502, -312, -162, -108], "900 K": [-610, -415, -243, -137]}, "second": {"300 K": [-362, -199, -75, -66], "600 K": [-515, -325, -174, -97], "900 K": [-627, -432, -258, -130]}, "third": {"300 K": [-323, -181, -87, -57], "600 K": [-516, -332, -192, -100], "900 K": [-638, -443, -270, -134]}}, "conductivity_over_relaxation_time_1e18_per_ohm_m_s": {"300 K": [0.1, 0.9, 8.1, 47], "600 K": [0.081, 0.78, 6.9, 43], "900 K": [0.061, 0.6, 5.5, 38]}, "conductivity_over_relaxation_time_by_axis_1e18_per_ohm_m_s": {"best conducting": {"300 K": [0.13, 1.2, 10, 49], "600 K": [0.1, 0.99, 8.3, 45], "900 K": [0.073, 0.72, 6.4, 41]}, "second": {"300 K": [0.096, 0.91, 8.4, 49], "600 K": [0.082, 0.8, 7.1, 45], "900 K": [0.063, 0.62, 5.7, 41]}, "third": {"300 K": [0.079, 0.63, 5.7, 44], "600 K": [0.059, 0.57, 5.2, 38], "900 K": [0.047, 0.46, 4.4, 33]}}, "fermi_level_above_the_conduction_band_bottom_eV": {"300 K": [-0.03, 0.04, 0.18, 0.36], "600 K": [-0.14, -0.02, 0.13, 0.34], "900 K": [-0.31, -0.13, 0.07, 0.3]}, "conductivity_mass_in_electron_masses": {"300 K": [0.28, 0.31, 0.35, 0.6], "600 K": [0.35, 0.36, 0.41, 0.66], "900 K": [0.46, 0.47, 0.51, 0.74]}, "seebeck_mass_in_electron_masses": {"300 K": [0.32, 0.41, 0.57, 2.0], "600 K": [0.57, 0.6, 0.82, 1.8], "900 K": [0.91, 0.93, 1.1, 1.7]}, "highest_power_factor_over_relaxation_time_1e10_W_per_m_K2_s": {"300 K": 17, "600 K": 44, "900 K": 68}, "doping_at_that_power_factor_per_cm3": {"300 K": 9e+20, "600 K": 1e+21, "900 K": 1e+21}, "seebeck_coefficient_at_that_power_factor_microvolt_per_K": {"300 K": -62, "600 K": -102, "900 K": -134}, "with_a_coefficient_of_at_least_100_microvolt_per_K": {"highest_power_factor_over_relaxation_time_1e10_W_per_m_K2_s": {"300 K": 5.0}, "doping_at_that_power_factor_per_cm3": {"300 K": 5e+19}, "seebeck_coefficient_at_that_power_factor_microvolt_per_K": {"300 K": -107}}, "gap_of_these_bands_eV": 2.0}, "ground_state": {"method": "r²SCAN+rVV10", "program": "dft", "energy_above_hull_meV_per_atom": 26, "magnetic_order": "none"}, "notes_on_the_results": {"notes": ["The bands are r²SCAN's, corrected by a fit to HSE06's own levels at 37 k-points. Near the edges the fit misses a point that is left out of it by about 4 meV, on average.", "The bands have a gap of 2.00 eV, against a gap of 1.57 eV in r²SCAN with spin–orbit coupling.", "Within 0.3 eV of their bottom, the conduction bands have minima at Γ (one valley), at Γ (one valley, 0.07 eV higher), at a point near k = (0.96, 0.35, −0.28) (4 valleys, in one spin–orbit branch, 0.24 eV higher) and at a point near k = (0.94, 0.36, −0.25) (4 valleys, in one spin–orbit branch, 0.29 eV higher). Here k is in the reciprocal axes of the conventional cell. Valleys with a barrier of under 15 meV between them count as one. Where the coupling parts the spins, a valley that is named for a point may lie beside it.", "The highest power factor is sought among the dopings of 10¹⁷ to 10²¹ per cm³ that give the coefficient the carriers' own sign, and leave the Fermi level within 0.5 eV of the gap. At 600 and 900 K it is still rising at one of those limits. At 300 K its coefficient is under 100 μV/K in size, so the carriers' own conduction of heat would leave a poor thermoelectric.", "The remaining notes are on the crystal's structure and ground state.", "The crystal lies 26 meV per atom above another structure of this formula, one from the Materials Project in space group I4_1md."]}, "run_times": {"this_property": ["r²SCAN single point, 2 runs (10 atoms): 8 s (36 k-points) and 24 s (144 k-points) on 4 vCPUs (AMD EPYC).", "r²SCAN single point with band energies (10 atoms, 36 k-points, bands at 77 k-points): 12 s on 16 vCPUs (AMD EPYC).", "r²SCAN single point with band energies (10 atoms, 36 k-points, bands at 5 k-points): 12 s on 4 vCPUs (AMD EPYC).", "r²SCAN+SOC single point with band energies, 7 runs (10 atoms, 36 k-points): from 7 s (bands at 7 k-points) to 2.4 min (bands at 84 k-points) on 16 vCPUs, summing to 7.0 min.", "Gaussian-process model of a hybrid's correction to the bands, 3 runs: 2 to 3 s each on 4 vCPUs (Intel Xeon), summing to 8 s.", "HSE06+SOC single point with band energies, 2 runs (10 atoms, 16 k-points, light settings): 5.0 min (bands at 18 k-points) and 6.0 min (bands at 12 k-points) on 16 vCPUs (Intel Xeon).", "BoltzTraP2, band interpolation and Boltzmann transport (10 atoms, 16 bands, 312 irreducible k-points): 19 s on 4 vCPUs (Intel Xeon).", "BoltzTraP2, band interpolation and search for valleys (10 atoms, 16 bands, 312 irreducible k-points): 15 s on 4 vCPUs (Intel Xeon).", "Together these used 4.9 vCPU-hours."]}}